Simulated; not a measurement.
{"formula": "Y2ScAu6", "space_group": "C2/m", "property": "Bader charges", "method": {"name": "r²SCAN, with Bader's analysis of the density", "program": "our DFT code", "known_error": "In our tests on over 100 crystals, our DFT code's and VASP's mean charges of an element differed by 0.01 e in the median, and by about 0.3 e at most, in perchlorates, where our DFT code's match a calculation with all the electrons."}, "notes": ["Sites are numbered by element in the order of the structure's list, and are given only where an element's atoms differ by 0.05 e or more.", "A Bader charge is not an oxidation state: in a salt it's usually smaller, and in an alloy it also counts how the atoms share the space.", "Our own script averages the atoms' charges, and gives any maximum of the density on a bond between two like atoms of a non-metal or metalloid to those atoms.", "Electrons between the atoms, as in an electride, count as an atom's unless the density has a maximum there.", "The values leave out spin–orbit coupling."], "values": {"mean_charges_e": {"Y": 1.8, "Sc": 1.7, "Au": -0.88}, "charges_of_unlike_sites_e": {"Au1": -0.83, "Au2": -0.91}, "mean_basin_volumes_Å3": {"Y": 14.1, "Sc": 11.0, "Au": 24.0}}, "structure": {"cell": {"a": 5.162, "b": 15.876, "c": 5.146, "beta": 119.82}, "sites": [["Y", "4g", 0, 0.3351, 0], ["Sc", "2c", 0, 0, 0.5], ["Au", "4i", 0.3435, 0, 0.1735], ["Au", "8j", 0.1624, 0.1611, 0.3347]], "relaxed_in": "r²SCAN", "starting_structure": "a calculated one from the Alexandria database"}, "ground_state": {"method": "r²SCAN", "program": "our DFT code", "energy_above_hull_meV_per_atom": 94, "magnetic_order": "none"}, "run_times": {"this_property": ["Our DFT code, r²SCAN single point with Bader charges (9 atoms, 480 k-points): 23 s on 16 vCPUs (Intel Xeon)."]}}